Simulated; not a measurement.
{"formula": "Cs2Sc2PaSe6", "space_group": "C2/m", "property": "effective masses", "method": {"name": "r²SCAN+rVV10 without spin–orbit coupling or phonons, as the bare bands' conductivity masses, averaged over each edge's carriers at 300 K", "program": "The DFT code and BoltzTraP2 26.3.1", "known_error": "We have no test on magnets or on bands as narrow as its holes', whose masses depend strongly on the functional, and whose real carriers often hop as small polarons."}, "notes": ["A carrier's mass is the harmonic mean over directions.", "The distance to the next band is the least at one k-point, among the states within 0.1 eV of the edge.", "A density-of-states mass is that of one band with both spins which would hold as many carriers.", "The moments are held in their order, which a real crystal may have lost at 300 K. Another order, even of nearly the same energy, can halve or double a heavy mass.", "Values are capped at 50 mₑ. A heavier mass is only rough, and the interpolation's noise can make it far too light.", "In reality an actinide's 5f bands are much changed by spin–orbit coupling and by correlation, which are left out, so the figures for any edge that is made of them are only a rough guide.", "Coordinates of k are in the reciprocal axes of the conventional cell.", "The remaining notes are on the crystal's structure and ground state.", "Few compounds of Pa have been made, so a missing competing phase is likelier than usual.", "A partly filled 5f shell has several states in r²SCAN, and a calculation can end in one that is up to 0.1 eV per atom above the lowest, with another gap and another ranking of the magnetic orders.", "r²SCAN puts the filled 5f levels of protactinium too high and the empty ones too low, so the real gap may be much wider than r²SCAN's.", "With spin–orbit coupling a gap in r²SCAN+rVV10 is usually too narrow, so it needn't be nearer the real one than the gap without.", "r²SCAN+rVV10 can choose the wrong magnetic order, or give one to a crystal that really has none."], "caution": "Some of these results are doubtful; see the notes after them.", "values": {"electron_mass_mₑ": 1.3, "electron_masses_by_direction_mₑ": {"at 6° from a": 0.99, "along b": 1.4, "at 6° from the normal to the ab plane": 1.7}, "electron_density_of_states_mass_mₑ": 1.5, "effective_density_of_conduction_states_at_300_K_per_cm3": 4.7e+19, "conduction_bottom_at": "zone-boundary point k = (0.5, 0.5, −0.5)", "distance_to_the_next_conduction_band_of_its_spin_eV": 0.1, "distance_to_the_conduction_bottom_of_the_other_spin_eV": 0.08, "hole_mass_mₑ": "over 50", "hole_masses_by_direction_mₑ": {"along a": 46, "along b": "over 50", "normal to the ab plane": "over 50"}, "hole_density_of_states_mass_mₑ": 13, "effective_density_of_valence_states_at_300_K_per_cm3": 1.2e+21, "valence_top_at": "Γ", "distance_to_the_next_valence_band_of_its_spin_eV": 1.72, "distance_to_the_valence_top_of_the_other_spin_eV": 1.62}, "structure": {"cell": {"a": 6.946, "b": 12.103, "c": 8.766, "beta": 105.07}, "sites": [["Cs", "4g", 0, 0.1648, 0], ["Sc", "4h", 0, 0.3332, 0.5], ["Pa", "2c", 0, 0, 0.5], ["Se", "4i", 0.2889, 0, 0.3197], ["Se", "8j", 0.232, 0.1724, 0.6794]], "relaxed_in": "r²SCAN+rVV10", "starting_structure": "a calculated one from the Alexandria database"}, "ground_state": {"method": "r²SCAN+rVV10", "program": "dft", "energy_above_hull_meV_per_atom": 2, "magnetic_order": "ferromagnetic", "kind_of_order_is_decided_in_this_method": false}, "notes_on_the_results": {"notes": ["Holes, whose edge lies at Γ: 46.0 mₑ along a, 72 along b and 1000 normal to the ab plane, with a harmonic mean of 82. Their density-of-states mass, that of one band with both spins which would hold as many carriers as all their valleys do, is 13.1 mₑ. At the edge's own wavevector, the next band of its spin lies 1.72 eV lower. Among the states within 0.1 eV of the edge, that vertical distance is no smaller. The other spin's edge lies about 1.62 eV lower.", "HSE06 puts the valence top at zone-boundary point k = (0.5, 0.5, −0.5), so the holes' masses may differ from these.", "The gap of these bands, 0.43 eV, is well under HSE06's, 1.83, so their edges may be other states than the real ones, or have other shapes.", "The remaining notes are on the crystal's structure and ground state.", "The ground state's moments on protactinium are the spins alone, without the orbital moments that spin–orbit coupling brings. The real moments on protactinium, and their order, may be quite different, or they may vanish.", "The magnetic order is undecided, since the lowest states are too close to rank with confidence."]}, "run_times": {"this_property": ["r²SCAN+rVV10 single point with band energies, 5 runs (11 atoms, 144 k-points, spin-polarised): from 32 s (bands at 320 k-points) to 52 s (bands at 55 k-points) on 16 vCPUs, summing to 3.2 min.", "BoltzTraP2, band interpolation and Boltzmann transport (11 atoms, 7 bands, 559 irreducible k-points): 6 s on 4 vCPUs (Intel Xeon).", "Together these used 52 vCPU-minutes."]}}